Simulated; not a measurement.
{"formula": "BiCuPtS3", "space_group": "P2_12_12_1", "property": "point defect", "of": {"defect": "interstitial Bi"}, "method": {"name": "HSE06 supercell at one k-point, with the atoms held where r²SCAN left them after a search in PBEsol, and corrected for its size", "program": "VASP 6.6.1, with our DFT code for the band gap and the permittivities, and pydefect 0.10.1 for the correction", "known_error": "This sort of defect wasn't checked systematically, but donors' levels deeper than 0.1 eV were 0.3 eV from measured ones on average, and anion vacancies' 0.5 eV."}, "notes": ["Charges from +3 to −1 were calculated, in a supercell of 96 atoms whose images lie 12.6 Å apart. There, at one mean-value k-point, away from Γ, VASP relaxed 20 defect structures with PBEsol, and then, with r²SCAN, the best at each charge that the defect held. A relaxation stops, often at its first step in the second functional, once it is predicted to gain under 4 meV more in the first or 8 meV in the second, and that gain is counted. One that runs out of steps may have up to 50 meV left. The size correction (after Kumagai and Oba) uses a static permittivity of 26 to 30 by axis.", "Each charge's spin was chosen at a k-point that splits degenerate levels, and in PBEsol unless another came close there, so a higher one may be the true one. Only its likeliest places were calculated, so a lower one may have been missed. Only the nearest neighbours are listed, so longer bonds may be left out.", "The remaining notes are on the crystal's structure and ground state.", "The ground state's band edges weren't searched for again with spin–orbit coupling, so its gap with that may be too wide. The ground state's two gaps alone don't show whether spin–orbit coupling has inverted the bands.", "r²SCAN puts Cu's and Ag's filled d levels too high, so such a compound's gap is typically 0.6 to 1.1 eV too narrow, and can close.", "With spin–orbit coupling a gap in r²SCAN is usually too narrow, unless the bands are inverted, so it needn't be nearer the real one than the gap without."], "caution": "Some of these results are doubtful; see the notes after them.", "values": {"host_band_gap_eV": 1.28, "stable_charges": [3, 1, 0], "further_charges_may_be_stable": true, "transition_levels": [{"charges": "+3/+1", "above_valence_band_eV": 0.44, "below_conduction_band_eV": 0.84}, {"charges": "+1/0", "above_valence_band_eV": null, "below_conduction_band_eV": null}]}, "structure": {"cell": {"a": 4.951, "b": 7.755, "c": 12.642}, "sites": [["Bi", "4a", 0.0901, 0.1191, 0.1307], ["Cu", "4a", 0.0226, 0.119, 0.4389], ["Pt", "4a", 0.0049, 0.6324, 0.7496], ["S", "4a", 0.2342, 0.6357, 0.9127], ["S", "4a", 0.2392, 0.1266, 0.9109], ["S", "4a", 0.2379, 0.3809, 0.704]], "relaxed_in": "r²SCAN", "starting_structure": "a calculated one from the Materials Project"}, "ground_state": {"method": "r²SCAN", "program": "our DFT code", "energy_above_hull_meV_per_atom": 0, "magnetic_order": "none"}, "notes_on_the_results": {"notes": ["VASP then ran HSE06 on four of the defect's structures and on the perfect cell, with the atoms held. Those are the states that were stable in r²SCAN or might become so, and the hybrid hasn't tested any other charge. The valence-band top is the perfect cell's highest level, moved by r²SCAN's step from its k-point to the true top, and the gap of 1.3 eV is HSE06's by our DFT code. These values leave out spin–orbit coupling, which narrows the ground state's gap by 0.21 eV.", "A carrier is widely spread in the hybrid. In so small a cell its exchange with itself and the size correction then make its level too deep, so that isn't settled.", "As the Fermi level rises through the gap, the defect's charge goes from +3 to +1, then 0. (+3/+1) lies 0.44 eV above the valence-band top and 0.84 eV below the conduction-band bottom. It takes more than one electron at once, but there the charge +2 lies 0.06 eV higher, so near that a negative U isn't shown. (+1/0) isn't settled, and came out 1.18 eV above the valence-band top and 0.10 eV below the conduction-band bottom. No negative state was found to be stable in the gap.", "Counting from the valence-band top, the study from r²SCAN's energies, in the same gap, has (+3/+1) at 0.57 eV; (+1/0) at 1.19 eV.", "At a charge of +3, it has 5 S at 2.62 to 2.80 Å, 1 Cu at 2.86 Å, 1 Pt at 3.18 Å and 1 Bi at 3.19 Å, and one Cu atom has moved 1.3 Å away from it. At a charge of +1, it has 5 S at 2.66 to 3.17 Å, 1 Cu at 2.75 Å, 1 Bi at 2.95 Å and 1 Pt at 2.98 Å, and one Bi atom has moved 1.0 Å away from it. At a charge of 0, with one unpaired electron and 37% of the atoms' spin on three Bi and one Pt, it has 5 S at 2.68 to 3.20 Å, 1 Cu at 2.76 Å, 1 Bi at 2.91 Å and 1 Pt at 2.95 Å, and one Bi atom has moved 1.0 Å away from it.", "At a charge of 0 a carrier has a wide orbital, which in so small a cell gains up to 0.07 eV too much by exchange with itself, so it may be bound that much less.", "This method has missed carriers that trap themselves on low-spin Co in its oxides, so it may miss one on Pt here, and a level near a band edge may in truth be deeper. The search stops at a charge of +3, though the defect has more electrons to lose. So a level may be missing where the Fermi level is low."]}, "run_times": {"this_property": ["Our DFT code, r²SCAN single point (24 atoms, 24 k-points): 28 s on 4 vCPUs (AMD EPYC).", "Our DFT code, HSE06 single point with band energies (24 atoms, 54 k-points, bands at 7 k-points): 7.6 min on 32 vCPUs (AMD EPYC).", "Our DFT code, r²SCAN single point with band energies (24 atoms, 48 k-points, bands at 4 k-points): 53 s on 4 vCPUs (AMD EPYC).", "Our DFT code, r²SCAN DFPT Γ-point phonons, permittivity and Born charges with their ground state (24 atoms, 96 k-points, 288-point k-mesh for the density and further k-points of its own for the field's response): 14 min on 16 vCPUs (AMD EPYC).", "pydefect, finite-size charge corrections, 25 runs: 2 to 3 s each on 4 vCPUs, summing to 58 s.", "Its runs, timed or not, include those on the perfect crystal, and the semilocal search for the defect's structures."]}}